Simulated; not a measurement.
{"case": "F as an interstitial at the interface of In₀.₂₅Ga₀.₇₅N on GaN(0001)", "method": "The results below are calculated by density functional theory, and not measured. Each follows the name of its functional. The learned potential PET-MAD relaxed 154 starting structures. From its lowest, the roomiest holes and displacements of the best, r²SCAN in our DFT code (PAW, 500 eV, Gaussian smearing of 0.1 eV) relaxed 24 to 0.02 eV/Å on a shifted 4×4 k-mesh, and gave the listed sites' values on 10×10. The cell keeps the clean superlattice's size. HSE06, also in our DFT code, ran on the whole cell at r²SCAN's structures. Its value is its difference from r²SCAN on 4×4, added to r²SCAN's. Taking that on 3×3 instead moves the energies and shifts that are given by up to 0.01 eV. For 3 of HSE06's sites our DFT code warned that a state with a gap or unpaired electrons might lie lower, which wasn't pursued. Band edges are the bulk crystal's in the same functional, placed in the cell by the potential at its atoms. For the lower density, only each region's lowest site, and any undistorted rival of a distorted one, were relaxed again by r²SCAN in a wider cell, with spin where they had it and values on 5×5. The meshes leave a change of under about 0.03 eV between the densities unresolved. A site has spin only where a moment is given. Nothing has spin–orbit coupling.", "check_against_measurements": "Eight partition energies, of B, P and As between Si or Ge and SiGe and of Be and Zn at junctions on GaAs and InP, were compared with values worked out from measured concentrations, after scaling to the measured alloy where that differed. r²SCAN had the preferred side right in all eight and missed them by 0.05 eV (root mean square), and HSE06 by 0.07 eV, against 0.12 eV for guessing no preference. Arsenic was tested only against Ge, and the values on Si are means over two ordered alloys, of which that with 25% Ge gave P no preference. No measurement tested the segregation energies to the interface itself, the shifts, the offsets, any interstitial, any other dopant or host, or any other sort of junction.", "numerical_checks": "In 13 cases at such junctions, r²SCAN single points in VASP came within 0.02 eV of our DFT code's for one segregation energy each and any shift, and a finer k-mesh moved those by up to 0.02 eV. A longer search found no lower site for that energy. In eight more, with Li, Na, Cu, Br, Tl, Pb, Sc and Cd, r²SCAN in VASP came within 0.03 eV.", "limits": "This is one ordered interface at 0 K, with one dopant atom in each cell. It has no steps, dislocations, vacancies, clusters or second phases, which can dominate a real sample, and nothing tests whether so much of the dopant would dissolve.", "interface": "Calculated figures here are r²SCAN's, unless another method is named. The cell is a coherent (0001) superlattice of 23 Å of GaN and 24 Å of In₀.₂₅Ga₀.₇₅N, in the wurtzite structure, at r²SCAN's lattice constant of GaN (a = 3.183 Å). The In₀.₂₅Ga₀.₇₅N is compressed by 2.8% in the plane. The In₀.₂₅Ga₀.₇₅N is an ordered stand-in for the random alloy, in which every N has one In and three Ga neighbours. The two interfaces have opposite polarisation charges, and the doped one, in the cell's middle, has the In₀.₂₅Ga₀.₇₅N on the Ga-polar face. In the clean cell no carriers screen those charges, so an electron's energy changes by +0.24 eV/nm upwards through the GaN and by −0.24 through the In₀.₂₅Ga₀.₇₅N. These fields depend on the layers' thicknesses, and a dopant's carriers can screen them. The atoms and the period were relaxed in r²SCAN from the ideal lattice's sites. No intermixed or stepped interface was tried, and there are no dislocations.", "definitions": "The segregation energy is that of the cell with F on the lowest site found at the interface, less that with it on the lowest found in one side's interior, both as an interstitial. It is negative where the dopant prefers the interface, which reaches from about 2.6 Å under the boundary to 2.7 Å over it. The boundary is the height at which GaN, below, meets In₀.₂₅Ga₀.₇₅N. The energies in sites count from that lowest site at the interface. Every cell is neutral and has one dopant, so in an interior too the dopants form a sheet. Its carriers can pass to the other side, 1 to 2 nm away, so that reference isn't a bulk crystal's at a set Fermi level. The shift is the rise that the dopant gives to the bands of In₀.₂₅Ga₀.₇₅N against those of GaN, from the electrostatic potential at each side's deep atoms, followed along its slope to the boundary. Only one of the cell's two interfaces is doped. An offset is the edge of In₀.₂₅Ga₀.₇₅N less that of GaN. It wasn't tried in place of N, Ga or In, where it may lie lower.", "warnings": ["Some of these results are doubtful; see the notes after them."], "dopant_density_in_1e14_per_cm2": 2.85, "segregation_energy_eV": {"from the interior of GaN": {"r2SCAN": -0.65, "HSE06": -0.62}, "from the interior of In₀.₂₅Ga₀.₇₅N": {"r2SCAN": 0.03, "HSE06": 0.03}}, "band_offset_shift_eV": {"r2SCAN": null, "HSE06": null}, "lowest_site_at_the_interface": {"relaxed_in": "r2SCAN", "place": "the interface", "sort": "as an interstitial", "height_over_the_boundary_A": 2.5, "neighbours": "2 Ga at 1.98 Å and 1 In at 2.11 Å"}, "partition_energy_eV": {"inside In₀.₂₅Ga₀.₇₅N less inside GaN": {"r2SCAN": -0.69, "HSE06": -0.65}}, "band_offsets_eV": {"r2SCAN": {"clean": {"valence": 0.21, "conduction": -0.57}}, "HSE06": {"clean": {"valence": 0.21, "conduction": -0.6}}}, "at_a_lower_density_in_r2SCAN": {"dopant_density_in_1e14_per_cm2": 0.95, "segregation_energy_eV": {"from the interior of GaN": -0.58, "from the interior of In₀.₂₅Ga₀.₇₅N": 0.06}, "band_offset_shift_eV": null, "neighbours_at_the_interface": "2 Ga at 1.99 Å and 1 In at 2.10 Å"}, "sites": [{"relaxed_in": "r2SCAN", "place": "the interior of GaN", "sort": "as an interstitial", "height_over_the_boundary_A": -10.6, "neighbours": "3 Ga at 1.97 Å", "counts_as_the_interface": false, "energy_eV": {"r2SCAN": 0.65, "HSE06": 0.62}}, {"relaxed_in": "r2SCAN", "place": "the interface", "sort": "as an interstitial", "height_over_the_boundary_A": -2.8, "neighbours": "3 Ga at 1.98 Å", "counts_as_the_interface": true, "energy_eV": {"r2SCAN": 0.6}, "band_offset_shift_eV": {"r2SCAN": null}}, {"relaxed_in": "r2SCAN", "place": "the interface", "sort": "as an interstitial", "height_over_the_boundary_A": -2.8, "neighbours": "3 Ga at 1.97 to 1.98 Å", "counts_as_the_interface": true, "energy_eV": {"r2SCAN": 0.66}, "band_offset_shift_eV": {"r2SCAN": null}}, {"relaxed_in": "r2SCAN", "place": "the interface", "sort": "as an interstitial", "height_over_the_boundary_A": -0.2, "neighbours": "3 Ga at 1.99 to 2.00 Å and 1 In at 2.61 Å", "counts_as_the_interface": true, "energy_eV": {"r2SCAN": 0.38}, "band_offset_shift_eV": {"r2SCAN": null}}, {"relaxed_in": "r2SCAN", "place": "the interface", "sort": "as an interstitial", "height_over_the_boundary_A": 2.5, "neighbours": "2 Ga at 1.98 Å and 1 In at 2.11 Å", "counts_as_the_interface": true, "energy_eV": {"r2SCAN": 0.0, "HSE06": 0.0}, "band_offset_shift_eV": {"r2SCAN": null, "HSE06": null}}, {"relaxed_in": "r2SCAN", "place": "the interior of In₀.₂₅Ga₀.₇₅N", "sort": "as an interstitial", "height_over_the_boundary_A": 10.6, "neighbours": "2 Ga at 1.99 Å and 1 In at 2.09 Å", "counts_as_the_interface": false, "energy_eV": {"r2SCAN": -0.03, "HSE06": -0.03}}], "change_in_an_electrons_potential_energy": {"about": "In r²SCAN, with the dopant on that lowest site: the median over the other atoms in slices of 4 Å, against the deep atoms of GaN.", "height_over_the_boundary_A": [-22, -18, -14, -10, -6, -2, 2, 6, 10, 14, 18, 22], "eV": [-0.02, -0.01, -0.01, 0.0, 0.01, 0.02, 0.15, -0.01, -0.03, -0.03, -0.03, -0.03]}, "why_null": ["For r²SCAN's shift, HSE06's shift, the lower density's shift and a shift in sites: the doped cell has a partly filled band or bent bands, so that the shift depends on where it's read."], "structures": {"about": "Cartesian positions in Å, both relaxed in r²SCAN. The doped one has the lowest site at the interface, and began from PET-MAD's relaxed structure. Atoms count from 1.", "cell": [[6.3656, 0.0, 0.0], [-3.1828, 5.5127, 0.0], [0.0, 0.0, 47.6252]], "boundary_z": 23.07, "clean": ["N 0.000 1.827 0.677", "N -1.602 4.600 0.676", "N 3.183 1.838 0.812", "N 1.601 4.600 0.677", "Ga 1.579 0.912 1.369", "Ga 4.786 0.912 1.369", "Ga 0.000 3.675 1.312", "Ga 3.182 3.690 1.369", "N 1.584 0.915 3.312", "N 4.781 0.915 3.312", "N 0.000 3.676 3.276", "N 3.182 3.684 3.312", "Ga 0.000 1.843 3.950", "Ga -1.588 4.592 3.950", "Ga 3.183 1.838 3.939", "Ga 1.587 4.592 3.950", "N 0.000 1.841 5.897", "N -1.589 4.593 5.897", "N 3.182 1.838 5.890", "N 1.588 4.593 5.897", "Ga 1.592 0.920 6.538", "Ga 4.773 0.920 6.538", "Ga -0.001 3.676 6.546", "Ga 3.182 3.675 6.538", "N 1.591 0.919 8.487", "N 4.774 0.919 8.487", "N -0.001 3.676 8.492", "N 3.182 3.676 8.487", "Ga 0.000 1.838 9.133", "Ga -1.593 4.595 9.133", "Ga 3.182 1.838 9.132", "Ga 1.591 4.595 9.133", "N -0.001 1.838 11.081", "N -1.592 4.595 11.081", "N 3.182 1.838 11.080", "N 1.591 4.595 11.081", "Ga 1.591 0.919 11.726", "Ga 4.773 0.919 11.726", "Ga -0.001 3.676 11.726", "Ga 3.182 3.675 11.726", "N 1.591 0.919 13.674", "N 4.773 0.919 13.674", "N -0.001 3.676 13.675", "N 3.182 3.675 13.674", "Ga -0.001 1.837 14.319", "Ga -1.593 4.595 14.319", "Ga 3.182 1.838 14.320", "Ga 1.591 4.595 14.319", "N -0.002 1.837 16.267", "N -1.594 4.595 16.267", "N 3.181 1.838 16.268", "N 1.591 4.595 16.267", "Ga 1.590 0.919 16.914", "Ga 4.772 0.919 16.914", "Ga -0.002 3.676 16.907", "Ga 3.181 3.675 16.914", "N 1.590 0.919 18.863", "N 4.772 0.919 18.864", "N -0.002 3.675 18.853", "N 3.181 3.675 18.863", "Ga -0.002 1.843 19.503", "Ga -1.589 4.592 19.503", "Ga 3.181 1.838 19.513", "Ga 1.585 4.592 19.504", "N -0.002 1.847 21.450", "N -1.586 4.589 21.450", "N 3.181 1.838 21.468", "N 1.581 4.589 21.450", "Ga 1.579 0.913 22.090", "Ga 4.782 0.913 22.090", "Ga -0.002 3.675 22.125", "Ga 3.181 3.687 22.090", "N 1.507 0.871 24.020", "N 4.854 0.871 24.020", "N -0.002 3.675 24.101", "N 3.180 3.769 24.020", "Ga -0.002 1.816 24.722", "Ga -1.612 4.604 24.722", "In 3.181 1.837 24.815", "Ga 1.608 4.604 24.722", "N -0.002 1.739 26.676", "N -1.678 4.642 26.676", "N 3.181 1.837 26.949", "N 1.674 4.642 26.676", "Ga 1.552 0.896 27.436", "Ga 4.810 0.896 27.436", "In -0.002 3.674 27.480", "Ga 3.181 3.719 27.436", "N 1.494 0.863 29.384", "N 4.869 0.863 29.384", "N -0.001 3.674 29.625", "N 3.182 3.785 29.384", "Ga -0.001 1.798 30.142", "Ga -1.627 4.613 30.142", "In 3.182 1.837 30.155", "Ga 1.625 4.613 30.143", "N -0.001 1.730 32.087", "N -1.685 4.647 32.087", "N 3.182 1.837 32.310", "N 1.684 4.647 32.087", "Ga 1.559 0.900 32.838", "Ga 4.805 0.900 32.838", "In -0.001 3.675 32.864", "Ga 3.182 3.711 32.838", "N 1.499 0.866 34.784", "N 4.866 0.866 34.784", "N 0.000 3.675 35.015", "N 3.182 3.782 34.784", "Ga 0.000 1.800 35.537", "Ga -1.625 4.613 35.536", "In 3.183 1.838 35.562", "Ga 1.624 4.613 35.536", "N 0.000 1.731 37.482", "N -1.685 4.648 37.482", "N 3.183 1.838 37.712", "N 1.684 4.648 37.482", "Ga 1.559 0.901 38.235", "Ga 4.806 0.901 38.235", "In 0.000 3.676 38.259", "Ga 3.182 3.713 38.235", "N 1.500 0.867 40.180", "N 4.865 0.867 40.180", "N 0.000 3.676 40.410", "N 3.183 3.781 40.180", "Ga 0.000 1.800 40.930", "Ga -1.625 4.614 40.930", "In 3.183 1.839 40.966", "Ga 1.625 4.614 40.930", "N 0.000 1.730 42.874", "N -1.685 4.649 42.874", "N 3.183 1.838 43.121", "N 1.685 4.649 42.874", "Ga 1.553 0.898 43.634", "Ga 4.812 0.898 43.634", "In 0.000 3.676 43.645", "Ga 3.183 3.720 43.634", "N 1.487 0.859 45.581", "N 4.878 0.859 45.581", "N 0.000 3.676 45.788", "N 3.183 3.797 45.581", "Ga 0.000 1.813 46.339", "Ga -1.613 4.607 46.339", "In 3.183 1.838 46.310", "Ga 1.613 4.607 46.339"], "doped": ["N 0.010 1.855 0.702", "N -1.592 4.629 0.702", "N 3.192 1.866 0.837", "N 1.611 4.629 0.702", "Ga 1.589 0.941 1.390", "Ga 4.796 0.941 1.390", "Ga 0.010 3.704 1.333", "Ga 3.192 3.718 1.390", "N 1.595 0.943 3.331", "N 4.792 0.943 3.331", "N 0.011 3.703 3.294", "N 3.194 3.711 3.331", "Ga 0.011 1.870 3.965", "Ga -1.576 4.619 3.965", "Ga 3.194 1.865 3.953", "Ga 1.598 4.619 3.965", "N 0.012 1.867 5.908", "N -1.577 4.619 5.908", "N 3.195 1.864 5.902", "N 1.601 4.619 5.908", "Ga 1.604 0.946 6.545", "Ga 4.785 0.946 6.545", "Ga 0.012 3.702 6.553", "Ga 3.195 3.701 6.545", "N 1.604 0.944 8.491", "N 4.787 0.945 8.491", "N 0.013 3.701 8.496", "N 3.196 3.701 8.491", "Ga 0.013 1.862 9.133", "Ga -1.579 4.620 9.133", "Ga 3.196 1.863 9.132", "Ga 1.605 4.620 9.133", "N 0.014 1.862 11.078", "N -1.578 4.619 11.078", "N 3.197 1.862 11.077", "N 1.606 4.618 11.078", "Ga 1.606 0.943 11.718", "Ga 4.788 0.943 11.718", "Ga 0.014 3.700 11.718", "Ga 3.197 3.699 11.718", "N 1.607 0.942 13.663", "N 4.789 0.942 13.662", "N 0.015 3.699 13.663", "N 3.198 3.698 13.663", "Ga 0.015 1.860 14.303", "Ga -1.577 4.618 14.305", "Ga 3.198 1.860 14.304", "Ga 1.607 4.618 14.303", "N 0.015 1.858 16.248", "N -1.577 4.617 16.250", "N 3.200 1.859 16.248", "N 1.608 4.617 16.247", "Ga 1.608 0.943 16.891", "Ga 4.790 0.941 16.893", "Ga 0.017 3.697 16.885", "Ga 3.197 3.695 16.891", "N 1.610 0.945 18.835", "N 4.792 0.939 18.839", "N 0.018 3.695 18.825", "N 3.196 3.692 18.835", "Ga 0.017 1.863 19.479", "Ga -1.573 4.614 19.461", "Ga 3.202 1.857 19.491", "Ga 1.604 4.612 19.479", "N 0.018 1.869 21.421", "N -1.574 4.614 21.388", "N 3.208 1.854 21.444", "N 1.599 4.608 21.421", "Ga 1.599 0.927 22.063", "Ga 4.812 0.928 22.077", "Ga -0.001 3.706 22.090", "Ga 3.206 3.710 22.064", "N 1.541 0.873 23.972", "N 4.917 0.867 24.009", "N -0.043 3.731 24.026", "N 3.224 3.788 23.972", "Ga 0.044 1.859 24.751", "Ga -1.603 4.632 24.700", "In 3.261 1.824 24.842", "Ga 1.622 4.592 24.751", "N -0.100 1.719 26.787", "N -1.682 4.677 26.681", "N 3.211 1.852 27.050", "N 1.670 4.786 26.786", "Ga 1.535 0.942 27.472", "Ga 4.769 0.953 27.620", "In 0.004 3.703 27.500", "Ga 3.162 3.760 27.472", "N 1.482 0.895 29.437", "N 4.853 0.905 29.540", "N -0.005 3.710 29.668", "N 3.176 3.830 29.437", "Ga 0.001 1.840 30.217", "Ga -1.628 4.647 30.195", "In 3.151 1.888 30.226", "Ga 1.617 4.639 30.217", "N 0.007 1.766 32.158", "N -1.685 4.680 32.144", "N 3.181 1.871 32.380", "N 1.684 4.672 32.159", "Ga 1.561 0.931 32.904", "Ga 4.807 0.932 32.891", "In -0.004 3.709 32.931", "Ga 3.185 3.743 32.903", "N 1.502 0.894 34.846", "N 4.870 0.896 34.838", "N 0.003 3.706 35.078", "N 3.188 3.813 34.845", "Ga 0.002 1.829 35.592", "Ga -1.621 4.643 35.597", "In 3.187 1.867 35.615", "Ga 1.628 4.644 35.591", "N 0.004 1.760 37.535", "N -1.680 4.678 37.538", "N 3.187 1.868 37.763", "N 1.689 4.679 37.534", "Ga 1.564 0.932 38.284", "Ga 4.810 0.931 38.284", "In 0.005 3.705 38.307", "Ga 3.187 3.742 38.284", "N 1.505 0.897 40.226", "N 4.870 0.897 40.226", "N 0.005 3.706 40.455", "N 3.187 3.811 40.226", "Ga 0.005 1.830 40.973", "Ga -1.620 4.644 40.972", "In 3.188 1.868 41.008", "Ga 1.629 4.644 40.973", "N 0.006 1.760 42.914", "N -1.680 4.679 42.913", "N 3.189 1.868 43.160", "N 1.692 4.679 42.914", "Ga 1.560 0.928 43.670", "Ga 4.818 0.928 43.670", "In 0.006 3.706 43.680", "Ga 3.189 3.750 43.670", "N 1.495 0.888 45.614", "N 4.887 0.888 45.614", "N 0.008 3.705 45.820", "N 3.191 3.826 45.614", "Ga 0.008 1.843 46.368", "Ga -1.605 4.636 46.368", "In 3.191 1.868 46.337", "Ga 1.621 4.636 46.368", "F 1.559 2.806 25.607"]}, "notes_on_the_results": {"warnings": ["The clean cell has a built-in field, so its band edges are followed to the boundary, and in r²SCAN its offsets change by 0.05 eV for each Å by which that is placed differently.", "The cell's built-in field acts on any carriers that the dopant frees, so its values depend on the layers' thickness."]}, "run_times": ["r²SCAN relaxation in our DFT code, 25 runs (144 to 145 atoms): 91 to 792 s each on 16 vCPUs (AMD EPYC).", "search of the dopant's sites with the learned potential PET-MAD (144 atoms): 299 s on 16 vCPUs (AMD EPYC).", "r²SCAN single point in our DFT code, 12 runs (144 to 145 atoms): 50 to 634 s each on 16 vCPUs (AMD EPYC).", "r²SCAN single point in our DFT code, 6 runs (145 atoms): 250 to 338 s each on 32 vCPUs (AMD EPYC).", "HSE06 single point in our DFT code, 8 runs (144 to 145 atoms): 105 to 263 s each on 32 vCPUs (AMD EPYC).", "r²SCAN relaxation in our DFT code, 4 runs (432 to 433 atoms): 257 to 690 s each on 32 vCPUs (AMD EPYC).", "r²SCAN single point in our DFT code, 4 runs (432 to 433 atoms): 497 to 996 s each on 60 vCPUs (AMD EPYC, Intel Xeon).", "r²SCAN band edges of a bulk crystal in our DFT code, 4 runs (4 to 16 atoms): 6 to 20 s each on 16 vCPUs (AMD EPYC).", "HSE06 band edges of a bulk crystal in our DFT code, 2 runs (4 to 16 atoms): 10 to 43 s each on 16 vCPUs (AMD EPYC)."]}